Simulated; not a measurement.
{"subject": "Segregation of Si in place of Al to the coincidence interface of Al3Sc(111) with O-terminated α-quartz SiO2(0001)", "series": ["Guests in place of Al at the coincidence interface of Al3Sc(111) with O-terminated α-quartz SiO2(0001), in which the guest changes", "Si in place of Al at the interfaces of Al3Sc (L12), in which the other material or the faces that meet changes"], "method": "Plane-wave PAW r²SCAN, at a cutoff of 540 eV, with no spin–orbit coupling, zero-point energy or entropy. The periodic cell has 148 sites and one guest for every 0.87 nm² of the interface, 10.0 Å from its images. Its size is fixed, and its second interface, whose atoms are held, is 15.5 Å away across the Al3Sc. The learned potential PET-MAD proposed forms at the interface from 76 starts. r²SCAN relaxed 7 of those forms, mostly the likeliest to be lowest. The perfect crystal, in a cell of 108 sites, was searched likewise. Throughout, the perfect crystal included, the guest replaces one Al atom. It may prefer another sort of site, which isn't compared here. A guest beside a vacancy wasn't tried, and a large one may lie lower there. Nor was it tried on the sites of the SiO2 or inside that, where it may lie lower. Relaxations ran to 0.015 eV/Å, looser than the program's default, on 4 k-points with a Gaussian smearing of 0.25 eV. Each energy is a single point on 27 k-points, at a smearing of 0.15 eV, with a search for lower electronic states, extrapolated to no smearing. In those the program solves a few k-points and interpolates to the rest, which isn't its default, and the search's trials take a coarser mesh. The other cells' meshes are about as dense. The other methods are such single points on r²SCAN's lowest structures, scaled to their own volume of Al3Sc: PBEsol (510 eV, lengths × 0.9961) and RPBE (510 eV, lengths × 1.0128). Neighbours are an element's atoms up to 1.25 times as far as its nearest. A Bader charge is left out where the program warned that the basins are ill-defined. A segregation energy is a form's energy less that of the guest's lowest form in the perfect crystal, so a negative one means that the interface binds it. Whether the guest would dissolve or precipitate isn't tested.", "known_errors": "In our tests on 6 cases at interfaces, twice the area moved the lowest segregation energy by 0.04 eV on average (8% of the mean size, and at most 0.11 eV), and the change in the work of separation by 0.07 eV on average (8% of the mean size, and at most 0.18 eV). Harder searches on other potentials found a form over 0.05 eV lower, in the bulk or at the interface, in none of 20 random cases, and on the faces in 4 of 20. None of those tests had a compound wire or SiO2. ", "lab_check": "Too few measurements could be compared to pass or fail our segregation energies at interfaces. Against the only one, a loosely measured enthalpy at Al's interface with Al₂O₃, r²SCAN bound the guest too weakly, by 57% of the measured size.", "clean_interface": {"method": "r²SCAN", "surface_cells_of_wire_and_partner": [3, 4], "angle_between_their_shortest_lattice_vectors_deg": 30.0, "wire_strain_percent": 0, "partner_principal_strains_percent": [1.7, 1.7], "wire_thickness_A": 15.5, "partner_thickness_A": 10.6, "wire_atoms_in_a_full_layer": 12, "wire_atoms_added_at_the_interface": 8, "wires_outer_layers": [{"atoms": 8, "spacing_from_the_partners_first_layer_A": 1.27}], "pairs_across_the_interface": {"Al-O": {"shortest_A": 1.75, "within_2.24_A": {"pairs_per_nm2": 10.4, "mean_A": 1.86}}, "Al-Si": {"shortest_A": 2.98}, "Sc-O": {"shortest_A": 2.05, "within_2.83_A": {"pairs_per_nm2": 6.9, "mean_A": 2.21}}, "Sc-Si": {"shortest_A": 3.06, "within_3.37_A": {"pairs_per_nm2": 2.3, "mean_A": 3.07}}}, "parted_face": "The faces keep the interface's own arrangement or number of atoms, so they aren't both perfect.", "work_of_parting_one_layer_within_the_wire_J_m2": 2.08, "bonds_that_the_partners_bare_face_formed_A": {"O-O": [1.46, 1.61, 1.62]}, "partner": "Every layer of it has distorted, by 0.23 to 0.9 Å.", "found_by": "learned potentials' searches over translations and the number of the wire's formula units, with the lowest forms relaxed in r²SCAN. The orientation and termination were chosen, and the interface was kept sharp."}, "in_the_perfect_crystal": [{"form": "in place of Al", "r²SCAN": {"site_without_the_guest": {"neighbours": "4 Sc at a mean 2.89 Å and 8 Al at a mean 2.89 Å", "Voronoi_volume_A3": 17.1}, "guest_to_neighbours_A": {"Sc": [2.83, 2.83, 2.83, 2.83], "Al": [2.9, 2.9, 2.9, 2.9, 2.91, 2.91, 2.91, 2.91]}, "guest_Voronoi_volume_A3": 16.8, "largest_move_of_the_host_A": 0.06, "guest_Bader_charge_e": -1.6}}], "at_the_interface": [{"form": "in place of Al, 1.2 Å from the plane", "such_places_per_nm2": 1.15, "r²SCAN": {"site_without_the_guest": {"neighbours": "1 O at a mean 1.94 Å and 4 Al at a mean 2.71 Å", "Voronoi_volume_A3": 16.2}, "guest_off_that_site_A": 0.61, "guest_to_neighbours_A": {"Al": [2.41, 2.54, 2.56, 2.65], "Sc": [2.56, 2.68], "O": [3.08, 3.28, 3.33, 3.44, 3.49, 3.64, 3.7, 3.84]}, "guest_Voronoi_volume_A3": 17.3, "largest_move_of_the_host_A": 0.57, "guest_Bader_charge_e": -2.38, "segregation_energy_eV": -0.68}}, {"form": "off its site, 1.1 Å from the plane, with one Al site left empty 2.5 Å away", "such_places_per_nm2": 1.15, "r²SCAN": {"site_without_the_guest": {"neighbours": "1 O at a mean 1.89 Å and 3 Al at a mean 2.69 Å", "Voronoi_volume_A3": 19.0}, "guest_off_that_site_A": 2.52, "guest_to_neighbours_A": {"Al": [2.39, 2.45, 2.54, 2.62, 2.74], "Sc": [2.85], "O": [3.19, 3.24, 3.3, 3.4, 3.55, 3.72, 3.76]}, "guest_Voronoi_volume_A3": 18.7, "largest_move_of_the_host_A": 0.54, "segregation_energy_eV": -0.6}}, {"form": "off its site, 1.1 Å from the plane, with one Al site (the tightest) left empty 2.3 Å away", "such_places_per_nm2": 1.15, "r²SCAN": {"site_without_the_guest": {"neighbours": "2 O at a mean 1.86 Å", "Voronoi_volume_A3": 15.4}, "guest_off_that_site_A": 2.33, "guest_to_neighbours_A": {"Al": [2.48, 2.51, 2.54, 2.62, 3.0], "Sc": [2.76], "O": [3.19, 3.29, 3.33, 3.46, 3.48, 3.69, 3.69], "Si": [3.39, 3.91]}, "guest_Voronoi_volume_A3": 18.5, "largest_move_of_the_host_A": 0.76, "guest_Bader_charge_e": -2.31, "segregation_energy_eV": -0.6}}, {"form": "in place of Al, 3.0 Å from the plane", "such_places_per_nm2": 1.15, "r²SCAN": {"site_without_the_guest": {"neighbours": "6 Al at a mean 2.87 Å and 4 Sc at a mean 2.90 Å", "Voronoi_volume_A3": 18.5}, "guest_to_neighbours_A": {"Sc": [2.71, 2.76, 2.82, 2.84], "Al": [2.76, 2.77, 2.8, 2.81, 2.92, 2.93]}, "guest_Voronoi_volume_A3": 17.1, "largest_move_of_the_host_A": 0.31, "segregation_energy_eV": -0.42}}, {"form": "in place of Al, 2.9 Å from the plane (the roomiest site)", "such_places_per_nm2": 1.15, "r²SCAN": {"site_without_the_guest": {"neighbours": "6 Al at a mean 2.95 Å and 4 Sc at a mean 2.92 Å", "Voronoi_volume_A3": 20.9}, "guest_to_neighbours_A": {"Al": [2.78, 2.81, 2.99, 3.01, 3.03, 3.05], "Sc": [2.78, 2.8, 2.83, 2.85]}, "guest_Voronoi_volume_A3": 19.9, "largest_move_of_the_host_A": 0.21, "guest_Bader_charge_e": -1.61, "segregation_energy_eV": -0.33}}, {"form": "in place of Al, 3.1 Å from the plane", "such_places_per_nm2": 1.15, "r²SCAN": {"site_without_the_guest": {"neighbours": "7 Al at a mean 2.84 Å, 3 Sc at a mean 2.91 Å and 2 O at a mean 3.83 Å", "Voronoi_volume_A3": 18.6}, "guest_to_neighbours_A": {"Al": [2.58, 2.72, 2.81, 2.86, 2.89, 2.89, 3.0], "Sc": [2.8, 2.85, 2.87]}, "guest_Voronoi_volume_A3": 17.8, "largest_move_of_the_host_A": 0.14, "segregation_energy_eV": -0.27}}], "lowest_form": {"segregation_energy_eV": {"r²SCAN": -0.68, "PBEsol": -0.39, "RPBE": -0.61}, "agreement": "The methods agree on the sign. In r²SCAN, PBEsol and RPBE the interface binds the guest. They span 0.29 eV, or 43% of the largest."}, "cohesion": {"method": "The cell is parted between its two materials by 13 Å of vacuum, with a dipole correction, and relaxed. The change in the work of separation is the guest's energy on the faces less that in its lowest form at the interface (Rice and Wang's measure), so a positive one strengthens it and a negative one embrittles it. This is ideal brittle parting, with no plasticity, and it matters only as far as the guest gathers there. r²SCAN relaxed 7 of the potential's forms on the faces. The two materials stay joined at the cell's second interface.", "lab_check": "This sort missed its lab check, of the sign of a guest's effect on adhesion. With the guest in the lowest form that counted on either face, r²SCAN (in some cases r²SCAN+rVV10) had the right sign in 12 of 13 cases where it lowers a measured adhesion, and in 6 of 11 where it raises one (3 of 11 before we found values on oxides' faces unsound, and stopped counting them). With the guest kept on the wire's face those were 9 of 13 and 9 of 11. Most of the measurements are loose, and a bare face can be far more reactive than a real one.", "doubts": ["The bare oxygen-rich face is far more reactive than a real one, and the lowest way of pairing its oxygens wasn't searched for.", "Some of these results are doubtful; see the notes after them."], "with_the_guest_on_the_face_of_the_wire": {"form": "in place of Al, 2.5 Å beneath the outermost plane of the face of Al3Sc", "r²SCAN": {"site_without_the_guest": {"neighbours": "4 Sc at a mean 2.86 Å and 6 Al at a mean 2.89 Å", "Voronoi_volume_A3": 20.6}, "guest_to_neighbours_A": {"Sc": [2.67, 2.78, 2.81, 2.84], "Al": [2.8, 2.82, 2.87, 2.9, 2.98, 3.04]}, "guest_Voronoi_volume_A3": 19.3, "largest_move_of_the_host_A": 0.19, "guest_Bader_charge_e": -1.67, "change_in_work_function_eV": 0.03, "segregation_energy_eV": -0.58}, "change_in_work_of_separation_eV_per_guest": {"r²SCAN": 0.1, "PBEsol": -0.11, "RPBE": 0.09}, "at_this_coverage": {"r²SCAN": {"J_m2": 0.02, "percent_of_the_clean_work": 0.3}}, "agreement": "The methods disagree on the sign. In PBEsol it lowers the work of this parting, which may not be the easiest. In r²SCAN and RPBE it raises the work of this parting, which may not be the easiest. They span 0.21 eV, or 191% of the largest."}, "with_the_guest_on_the_face_of_the_other_material": "No value is given. That parting may be the easier one.", "notes_on_the_results": {"doubts": ["In r²SCAN, PBEsol and RPBE, on the faces, the cell without the guest is magnetic, and the guest can change its moments.", "The clean Al3Sc parts more easily within itself, so this isn't where the joint would break, and its own atoms may also gain by staying on the other face.", "So its faces are metastable, and the value of a guest that disturbs them is unsure by up to about 3.8 eV."]}}, "structure": {"about": "The lowest form at the interface, relaxed in r²SCAN, in Å, from the guest outwards. The interface is normal to z.", "cell": [[8.669, 5.005, 0.0], [-8.669, 5.005, 0.0], [-0.989, 0.614, 26.076]], "atoms": "Si 0.00 0.00 0.00; Al 0.19 -2.33 0.57; Al 1.20 -1.04 -1.98; Al 0.08 2.48 0.60; Sc -0.28 1.52 -2.04; Al -1.70 -1.02 -1.76; Sc 2.53 -0.65 0.58; O -2.56 -0.19 1.70; O -1.18 -2.50 1.78; O 1.67 -2.36 1.65; O -1.50 2.73 1.46; O 1.09 2.61 2.03; Si -1.91 -1.29 2.65; Al 2.63 1.41 -1.92; Sc -3.18 1.46 1.02; O 1.54 0.29 3.29; O 3.20 1.04 1.52; Si 2.19 1.65 2.66; O -0.93 -0.54 3.69; Al -3.16 1.47 -1.91; Al -0.34 -3.60 -1.68; Al -2.20 -3.70 0.67; Si 0.42 -0.02 4.41; Al 1.11 3.98 -1.65; Al 1.14 0.61 -4.29; Al 4.01 2.16 0.29; Al 4.12 -1.11 -1.76; Al -1.78 0.60 -4.26; Sc -0.31 -1.90 -4.25; Sc 2.59 -3.55 -1.85; Si 2.36 -3.52 2.57; Al -4.47 -0.98 -1.93; Si -2.00 3.80 2.59; O -3.05 -2.10 3.45; Al -0.32 3.16 -4.27; Al 2.59 -1.92 -4.25; O -3.25 2.84 3.15; O 3.05 2.38 3.80; O 0.21 1.30 5.32; O -5.21 0.77 1.60; O 0.98 -1.24 5.30; Al -3.19 -1.88 -4.30; O 3.06 -2.84 3.85; O -0.97 4.15 3.78; Al -5.72 -0.53 0.37; Sc 2.56 3.13 -4.21; Al 4.01 0.60 -4.25; Sc 5.48 1.46 -1.96; Al 1.14 -4.38 -4.20; Al -4.64 0.62 -4.24; O -0.03 -3.73 5.12; O 6.15 0.10 1.89; Si -4.25 -2.20 4.51; Si 0.58 -2.58 6.08; Al -0.32 -0.22 -6.63; O 1.05 3.86 5.33; Si -4.22 2.71 4.47; O 4.29 -0.83 5.12; Si 0.64 2.57 6.24; O -3.64 1.67 5.56; O -4.53 -0.76 5.17; Sc 2.57 -0.24 -6.60; Al 1.13 2.29 -6.62; O -2.44 -0.43 6.68; Sc 5.47 -1.87 -4.27; Al -1.76 2.29 -6.63; Al 1.13 -2.74 -6.60; Al 6.94 -1.02 -1.82; Si -3.85 0.21 6.26; Sc -3.20 -0.21 -6.63; Al -1.75 -2.72 -6.64; O -0.52 -2.22 7.20; O 4.85 1.72 5.61; O 1.93 -3.12 6.77; O 1.91 2.21 7.19; O -0.63 2.97 7.15; Si 4.76 0.24 6.24; O -7.38 0.38 3.08; Al 4.02 2.28 -6.60; Si -1.61 -1.22 7.83; Al 6.91 0.62 -4.26; Al 4.03 -2.73 -6.62; O 3.66 0.26 7.42; Al 5.46 -0.22 -6.63; O -0.91 -0.07 8.70; Si 2.72 1.28 8.25; O -4.82 0.31 7.55; Si -1.71 3.90 7.89; Al -6.09 -0.22 -6.59; Al 1.10 -1.08 -8.97; Sc -0.33 1.44 -8.99; O 6.22 -0.18 6.79; Al -1.77 -1.06 -9.00; O 1.66 0.40 9.10; O -2.58 -2.21 8.66; Si -8.32 -0.09 4.32; Al 2.56 1.41 -8.93; O -2.82 2.98 8.60; Al -3.21 1.44 -9.01; Al -0.33 -3.58 -9.00; Si 0.16 0.59 9.69; Al 1.09 3.94 -8.97; O 3.29 -2.55 8.96; Al 4.01 -1.09 -8.97; Sc 2.55 -3.60 -8.96; Al -4.66 -1.07 -8.94; Si -6.01 1.29 8.07; O 3.63 2.23 9.23; O -0.08 2.11 10.09; Sc 5.45 1.45 -8.99; Sc 8.35 -0.21 -6.62; Si -3.61 -2.37 9.88; Si -4.04 3.04 9.67; O -0.28 -3.11 10.55; O 4.34 -0.49 10.19; O 0.02 -0.29 11.12; Al 1.09 0.56 -11.29; Al 6.88 -1.07 -9.01; O -3.53 -1.05 10.81; O -7.11 0.51 8.97; Al -1.82 0.61 -11.36; Sc -0.34 -1.98 -11.43; Al 2.55 -1.91 -11.23; O -3.64 2.07 10.93; O 7.66 -0.10 8.95; Al -0.32 3.14 -11.38; Sc 2.52 3.05 -11.22; Al 3.97 0.61 -11.26; Al -3.27 -1.89 -11.40; Al 0.04 2.81 11.75; O 0.38 4.59 11.18; Al 0.13 -2.05 11.98; Al -4.65 0.57 -11.30; Al 1.16 -4.43 -11.45; O 5.57 1.58 11.10; Al 4.35 0.19 11.83; Al -1.23 0.46 12.56; Sc 1.59 0.33 12.56; Sc 5.43 -1.86 -11.48; Al -2.92 -2.02 12.41; Sc -4.23 0.42 12.20; Al -2.63 2.83 12.33; Si -8.48 0.53 9.81; Al 2.68 -2.24 12.55; Al 2.84 2.76 12.53; Al 6.87 0.58 -11.37; Sc 7.25 0.46 12.29; Al -7.02 0.24 12.50"}, "run_times": ["relaxations with the learned potential PET-MAD, which propose the guest's sites, 3 runs (108 to 148 atoms): 61 to 727 s each on 16 vCPUs (AMD EPYC).", "r²SCAN relaxation, 14 runs (108 to 148 atoms): 58 to 406 s each on 8 vCPUs (AMD EPYC, Intel Xeon).", "r²SCAN single point, with a search for lower electronic states, in the DFT code, 2 runs (108 atoms): 312 to 398 s each on 8 vCPUs (AMD EPYC).", "PBEsol stresses of the perfect crystal, for its lattice, in the DFT code (4 atoms): 5 s on 16 vCPUs (AMD EPYC).", "PBEsol single point, with a search for lower electronic states, in the DFT code, 2 runs (108 atoms): 146 to 166 s each on 8 vCPUs (AMD EPYC, Intel Xeon).", "RPBE stresses of the perfect crystal, for its lattice, in the DFT code (4 atoms): 5 s on 16 vCPUs (AMD EPYC).", "RPBE single point, with a search for lower electronic states, in the DFT code, 2 runs (108 atoms): 151 to 171 s each on 8 vCPUs (AMD EPYC).", "r²SCAN single point, with a search for lower electronic states, in the DFT code, 11 runs (148 atoms): 29 to 74 s each on one H200.", "PBEsol single point, with a search for lower electronic states, in the DFT code, 5 runs (148 atoms): 16 to 33 s each on one H200.", "RPBE single point, with a search for lower electronic states, in the DFT code, 5 runs (148 atoms): 18 to 41 s each on one H200.", "r²SCAN relaxation, 10 runs (148 atoms): 18 to 117 s each on one H200."]}